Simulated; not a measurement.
{"formula": "Y8In2Ga", "space_group": "C2/m", "property": "Bader charges", "method": {"name": "r²SCAN, with Bader's analysis of the density", "program": "our DFT code", "known_error": "In our tests on over 100 crystals, our DFT code's and VASP's mean charges of an element differed by 0.01 e in the median, and by about 0.3 e at most, in perchlorates, where our DFT code's match a calculation with all the electrons."}, "notes": ["Sites are numbered by element in the order of the structure's list, and are given only where an element's atoms differ by 0.05 e or more.", "A Bader charge is not an oxidation state: in a salt it's usually smaller, and in an alloy it also counts how the atoms share the space.", "Our own script averages the atoms' charges, and gives any maximum of the density on a bond between two like atoms of a non-metal or metalloid to those atoms.", "Electrons between the atoms, as in an electride, count as an atom's unless the density has a maximum there."], "caution": "The crystal's structure or ground state is in some doubt; see the notes after the results.", "values": {"mean_charges_e": {"Y": 1.01, "In": -2.54, "Ga": -2.78}, "charges_of_unlike_sites_e": {"Y1": 0.95, "Y2": 1.01, "Y3": 1.08, "Y4": 0.99}, "mean_basin_volumes_Å3": {"Y": 23.4, "In": 44.6, "Ga": 41.6}, "electrons_outside_the_atoms_per_formula_unit": 0.19}, "structure": {"cell": {"a": 19.11, "b": 5.175, "c": 6.765, "beta": 106.86}, "sites": [["Y", "4i", 0.0907, 0, 0.4574], ["Y", "4i", 0.1536, 0, 0.9869], ["Y", "4i", 0.2885, 0, 0.6844], ["Y", "4i", 0.4812, 0, 0.2202], ["In", "4i", 0.3218, 0, 0.2573], ["Ga", "2a", 0, 0, 0]], "relaxed_in": "r²SCAN", "starting_structure": "a calculated one from the Alexandria database"}, "ground_state": {"method": "r²SCAN", "program": "our DFT code", "energy_above_hull_meV_per_atom": 78, "magnetic_order": "ferromagnetic", "kind_of_order_is_decided_in_this_method": false}, "notes_on_the_results": {"notes": ["The density has maxima away from the nuclei, whose 0.19 electrons per formula unit belong to no atom.", "The remaining notes are on the crystal's structure and ground state.", "The magnetic order is undecided, since the lowest states are too close to rank with confidence. DFT often gives a metal weak moments that the real one lacks, so this one's may not be real."]}, "run_times": {"this_property": ["Our DFT code, r²SCAN single point with Bader charges (11 atoms, 288 k-points, spin-polarised): 71 s on 16 vCPUs (Intel Xeon)."]}}